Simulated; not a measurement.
{"formula": "Ti2MnIn", "space_group": "P4/mmm", "property": "magnetic moments under pressure", "method": {"name": "r²SCAN, from cells of slightly less and more volume with the shape and atoms relaxed, at 0 K", "program": "dft", "known_error": "In our tests of r²SCAN on three strongly magnetic metals, the net moment's fall with pressure was within 12% of the measured one in two of them, but three times too small in YFe₂, and in 29 crystals whose d ln m/d ln V was 1 or more, another meta-GGA found no magnetic order in half, and typically differed by a factor of two in the rest."}, "notes": ["The remaining notes are on the crystal's structure and ground state.", "r²SCAN can give a metal moments that are too large, or that the real one lacks, and can choose the wrong order."], "structure": {"cell": {"a": 3.185, "c": 6.628}, "sites": [["Ti", "2g", 0, 0, 0.2093], ["Mn", "1c", 0.5, 0.5, 0], ["In", "1d", 0.5, 0.5, 0.5]], "relaxed_in": "r²SCAN", "starting_structure": "a calculated one from the Open Quantum Materials Database"}, "values": {"log_moment_slope_with_log_volume": 2.35, "hydrostatic_bulk_modulus_GPa": 89.2}, "ground_state": {"method": "r²SCAN", "program": "dft", "energy_above_hull_meV_per_atom": 62, "magnetic_order": "antiferromagnetic"}, "notes_on_the_results": {"notes": ["With 2% less and more volume (steps of 0.02 in ln V), and the shape and atoms relaxed, in the same magnetic order, the pressure changes by +1.84 and −1.73 GPa, which is a bulk modulus of 89.2 GPa. Each 1% of volume changes a by 0.36% and c by 0.28%.", "The integral of the spin density's size, which is 1.24 μB per atom, changes by −4.91% when squeezed and by +4.48% when stretched, so d ln m/d ln V is 2.35.", "The remaining notes are on the crystal's structure and ground state.", "The crystal lies 62 meV per atom above another structure of this formula, one from the Materials Project in space group F-43m."]}, "run_times": {"this_property": ["r²SCAN relaxation in a fixed cell, 5 runs (8 atoms, 676 k-points, spin-polarised): from 11 s (1 step) to 17 s (3 steps) on 16 vCPUs, summing to 67 s."]}}